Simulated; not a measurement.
{"subject": "A step of wet etching: the Si–O bond of Si(OH)₂–O in the ring Si(OH)₂O(SiH₂O)₂, attacked in water by water, helped by H₃PO₄, with 3 further water molecules", "context": "The cluster is a free molecule that stands for one site of strained SiO₂, with no lattice to hold it. The etchant is met in hot phosphoric acid. Clusters and etchants are crossed systematically, so this needn't be a workable etch, and one step's rate isn't a film's etch rate.", "cluster_smiles": "O[Si:1]1(O)O[SiH2]O[SiH2][O:2]1", "etchant_smiles": "[OH2:3].OP(O)(O)=O", "numbered_atoms": "1 is the centre, 2 leaves it, and 3 or an atom like it attacks. Protons on N, O, S and halogens are free to move, so the names are of the starting forms.", "total_charge": 0, "method": {"search": "A learned potential (OrbMol-v2), with a correction for the solvent that we fitted to DFT, searched at random for the complexes, intermediates and saddles, with protons passing directly or by way of the other molecules. It kept only paths on which the named etchant breaks the named bond, though a water may bind the centre too, and which leave the cluster's other bonds whole. So an attack by another of the molecules, on another bond or on a capping group may be faster. Most of that search ran on a quicker network that we taught to copy the potential, which then refined the lowest. All structures are closed shells, so no path by way of radicals, or of the solid's own electrons and holes, was searched.", "structures_and_vibrations": "B3LYP-D4 in PySCF, in a C-PCM continuum of water with SMD's radii (but at least 2 Å for metals), then converged the lowest candidates, followed each saddle downhill to both its ends by relaxations in short steps, and gave the vibrations, by differences of its forces. Its basis is def2-SVP on H to F, and def2-TZVP on heavier atoms without the main groups' f functions, with diffuse functions on N, chalcogens and halogens. Every structure, vibration and energy here is from DFT or beyond. ", "energies": "Final energies are single points by PySCF, in the def2-TZVPD basis with density fitting, in SMD's continuum of water at 25 °C, with SMD18's radii for Br and I and at least 2 Å for each metal. Elements past Kr have def2's scalar-relativistic core potentials, and there is no other relativity, no spin–orbit coupling and no counterpoise correction. The second continuum is C-PCM, with 1.2 times the van der Waals radii (1.32 Å for H, and at least 2.4 Å for metals) and no surface tensions. The values in a vacuum are on the same structures. There most ions with two or more negative charges don't bind their last electrons, which only the basis holds in. CCSD(T) is a composite estimate of its basis limit in a vacuum, with ωB97M-V's solvation energy added: Hartree–Fock in quadruple zeta, MP2's correlation extrapolated from triple and quadruple zeta (both by PySCF), and Psi4's DLPNO-CCSD(T) less its local MP2 in triple zeta, with its normal cut-offs, but for a tight one on pairs and looser ones on triples. The bases are jun-cc-pV(n+d)Z for H, B to F and Al to Cl, cc-pwCVnZ for the d block, and aug-cc-pwCVnZ less its highest diffuse shell for the heavier p block, with core potentials from Cu on. The d block's outer cores and the heavier p block's d shells are correlated, and other cores are frozen. On 14 small reactions of ours, the local approximation was 0.014 eV (0.6% of their mean size) from canonical CCSD(T) on average, and at most 0.04 eV (3%), and bound every complex a little too weakly.", "charges_and_bond_orders": "Charges, Wiberg's bond orders (both in intrinsic atomic orbitals) and frontier levels are ωB97M-V's in SMD. Atoms are numbered by their lines in that point's own structure, and angles are in degrees.", "free_energies": "A free energy adds to each method's energy the zero-point and thermal terms of a rigid rotor and harmonic oscillator, with Grimme's free-rotor entropy for soft modes, at 1 mol/L. Each state is the lowest arrangement that was found for it, with no symmetry number or entropy of conformers, so values are for one bond. Changes of conformer and of hydrogen bonds, the moves of protons away from an intermediate's centre or within the reactants' and products' complexes, and a metal's uptake of water are all taken to be fast.", "barriers_and_rates": "The barrier is the largest rise in free energy along the path, from the separate reactants, their complex, or any intermediate that is reached before that rise's top. B3LYP-D4, with estimated thermal terms, judges which minima off the path are so reached. But where such a minimum seemed deep enough to raise the barrier, and its way in lay within about 30 kJ/mol of that top, ωB97M-V at 25 °C settles it for all methods. Every method's barrier is along the path that is lowest by ωB97M-V, which needn't be its own lowest. Rates are Eyring's, with no tunnelling or recrossing. The continuum is that of pure water at 25 °C at every temperature, which is a rough stand-in for a hot or concentrated bath, and its own entropy is counted in the energy. Bringing molecules together costs a gas's entropy here, so a barrier from the separate reactants probably grows too fast with temperature, by roughly 15 kJ/mol in 100 K, and these rates give no reliable activation energy."}, "known_errors": "These calculations missed their check against measurements, in every method. On 31 measured rates of molecules in water, ωB97M-V's barriers are 13 kJ/mol (17%) off on average, which is over a hundredfold in rate. It orders 49 of 53 clearly different pairs of molecules' rates rightly, but its differences are about as far off as the measured ones are large. Against 19 etch rates of Si, Ge and their compounds, each taken as one site's barrier, it's 27 kJ/mol (30%) off, and orders only 16 of 21 clear pairs rightly, so it doesn't predict selectivities. Its 22 activation energies are 30 kJ/mol (51%) too low on average. No molecule tested an oxidation, fluoride's attack on Si, or any bond of Si or Ge but Si–O, and nothing tested HfO₂, ZrO₂, a low-k film or any III–V compound but AlN. For Si–O bonds, ωB97M-V's barriers are 13 kJ/mol (19%) too high on average for four methylsiloxanes with H₃O⁺ and OH⁻, but 30 (30%) too low against six etch rates of silica. Water's own path also runs in such a bath, so a barrier above water's doesn't mean that this etchant slows the step. In our own tests, three new searches in place of the one, with an earlier and less thorough way of following them up, moved 102 barriers by 4 kJ/mol (6%) on average, 13 of them by over 10, and by at most 26. Converging and vibrating the structures again in a triple-zeta basis on every atom moved 21 smaller cases' barriers by 1.2 kJ/mol (1.4%) on average, and by at most 4. The forces leave out the grid's response. Adding it, on a finer grid, moved 34 structures' free energies by 0.3 kJ/mol on average (0.4% of a typical barrier), and by at most 3.", "separate_reactants": {"about": "The zero of every level is the cluster alone at 1 mol/L, and the etchant together with its waters at 1 mol/L, each in the continuum.", "cluster": {"centre": "Si2", "centre's_charge": 1.96, "centre's_neighbours": [{"atoms": "Si2–O8", "group": "O(Si), which leaves", "length_ang": 1.639, "bond_order": 0.71, "charge": -1.02, "hydrogen_bonds_accepted": 0}, {"atoms": "Si2–O1", "group": "OH", "length_ang": 1.625, "bond_order": 0.77, "charge": -0.91, "hydrogen_bonds_accepted": 0, "angle_from_the_leaving_atom": 112}, {"atoms": "Si2–O3", "group": "OH", "length_ang": 1.625, "bond_order": 0.77, "charge": -0.91, "hydrogen_bonds_accepted": 0, "angle_from_the_leaving_atom": 112}, {"atoms": "Si2–O4", "group": "O(Si)", "length_ang": 1.639, "bond_order": 0.71, "charge": -1.02, "hydrogen_bonds_accepted": 0, "angle_from_the_leaving_atom": 106}], "highest_filled_eV": -10.869, "lowest_empty_eV": 0.649}, "etchant_with_its_waters": {"molecules": "H₃PO₄ + 4 H₂O", "highest_filled_eV": -11.133}}, "mechanism": "associative: the centre takes a new group, and the bond breaks afterwards", "lowest_path_found": [{"point": "the reactants' complex", "molecules": "Si₃H₆O₅ + H₃PO₄ + 4 H₂O", "free_energy_at_25_C_kJ_per_mol": {"ωB97M-V": 19.3, "PBE0-D3(BJ)": 11.9, "r²SCAN-D4": 12.3, "LC-ωPBE-D3(BJ)": 17.3, "ωB97M-V in C-PCM": 21.8}, "energy_without_thermal_terms_by_ωB97M-V_kJ_per_mol": -46.7, "centre": "Si2", "centre's_charge": 1.95, "centre's_neighbours": [{"atoms": "Si2–O8", "group": "O(Si), which leaves", "length_ang": 1.642, "bond_order": 0.7, "charge": -1.02, "hydrogen_bonds_accepted": 0}, {"atoms": "Si2–O1", "group": "OH", "length_ang": 1.624, "bond_order": 0.77, "charge": -0.91, "hydrogen_bonds_accepted": 1, "angle_from_the_leaving_atom": 110}, {"atoms": "Si2–O3", "group": "OH", "length_ang": 1.624, "bond_order": 0.78, "charge": -0.9, "hydrogen_bonds_accepted": 0, "angle_from_the_leaving_atom": 113}, {"atoms": "Si2–O4", "group": "O(Si)", "length_ang": 1.638, "bond_order": 0.7, "charge": -1.02, "hydrogen_bonds_accepted": 0, "angle_from_the_leaving_atom": 106}]}, {"point": "saddle 1", "what": "Between the two ends of its descents, Si2–O17 forms.", "unstable_mode_per_cm": "119i", "that_mode_mostly_changes": ["Si2–O17"], "free_energy_at_25_C_kJ_per_mol": {"ωB97M-V": 67.3, "PBE0-D3(BJ)": 69.7, "r²SCAN-D4": 67.7, "LC-ωPBE-D3(BJ)": 69.5, "ωB97M-V in C-PCM": 70.2}, "energy_without_thermal_terms_by_ωB97M-V_kJ_per_mol": 0.9, "centre": "Si2", "centre's_charge": 1.89, "centre's_neighbours": [{"atoms": "Si2–O8", "group": "O(Si), which leaves", "length_ang": 1.705, "bond_order": 0.61, "charge": -1.0, "hydrogen_bonds_accepted": 1}, {"atoms": "Si2–O1", "group": "OH", "length_ang": 1.629, "bond_order": 0.78, "charge": -0.92, "hydrogen_bonds_accepted": 0, "angle_from_the_leaving_atom": 102}, {"atoms": "Si2–O3", "group": "OH", "length_ang": 1.659, "bond_order": 0.7, "charge": -0.86, "hydrogen_bonds_accepted": 1, "angle_from_the_leaving_atom": 96}, {"atoms": "Si2–O4", "group": "O(Si)", "length_ang": 1.635, "bond_order": 0.72, "charge": -1.01, "hydrogen_bonds_accepted": 0, "angle_from_the_leaving_atom": 102}, {"atoms": "Si2–O17", "group": "OH₂", "length_ang": 2.312, "bond_order": 0.2, "charge": -0.75, "hydrogen_bonds_accepted": 0, "angle_from_the_leaving_atom": 175}]}, {"point": "intermediate 1", "what": "an adduct", "molecules": "Si₃H₈O₆ + H₃PO₄ + 3 H₂O", "free_energy_at_25_C_kJ_per_mol": {"ωB97M-V": 53.5, "PBE0-D3(BJ)": 49.8, "r²SCAN-D4": 44.8, "LC-ωPBE-D3(BJ)": 53.3, "ωB97M-V in C-PCM": 48.9}, "energy_without_thermal_terms_by_ωB97M-V_kJ_per_mol": -20.4, "centre": "Si2", "centre's_charge": 1.88, "centre's_neighbours": [{"atoms": "Si2–O8", "group": "O(Si), which leaves", "length_ang": 1.66, "bond_order": 0.68, "charge": -1.02, "hydrogen_bonds_accepted": 0}, {"atoms": "Si2–O1", "group": "OH", "length_ang": 1.687, "bond_order": 0.67, "charge": -0.86, "hydrogen_bonds_accepted": 1, "angle_from_the_leaving_atom": 121}, {"atoms": "Si2–O3", "group": "OH₂", "length_ang": 1.894, "bond_order": 0.4, "charge": -0.7, "hydrogen_bonds_accepted": 0, "angle_from_the_leaving_atom": 85}, {"atoms": "Si2–O4", "group": "O(Si)", "length_ang": 1.73, "bond_order": 0.59, "charge": -1.03, "hydrogen_bonds_accepted": 0, "angle_from_the_leaving_atom": 97}, {"atoms": "Si2–O17", "group": "OH", "length_ang": 1.676, "bond_order": 0.69, "charge": -0.87, "hydrogen_bonds_accepted": 1, "angle_from_the_leaving_atom": 117}]}, {"point": "saddle 2", "what": "Between the two ends of its descents, H26 moves from O1 to O10.", "unstable_mode_per_cm": "438i", "that_mode_mostly_changes": ["O1–H26", "O10–H26"], "free_energy_at_25_C_kJ_per_mol": {"ωB97M-V": 67.0, "PBE0-D3(BJ)": 56.5, "r²SCAN-D4": 49.6, "LC-ωPBE-D3(BJ)": 59.6, "ωB97M-V in C-PCM": 70.4}, "energy_without_thermal_terms_by_ωB97M-V_kJ_per_mol": 5.4, "note": "By ωB97M-V, with the thermal terms, it lies under a neighbouring minimum, and so is no barrier from that side.", "centre": "Si2", "centre's_charge": 1.87, "centre's_neighbours": [{"atoms": "Si2–O8", "group": "O(Si), which leaves", "length_ang": 1.66, "bond_order": 0.69, "charge": -1.01, "hydrogen_bonds_accepted": 0}, {"atoms": "Si2–O1", "group": "OH", "length_ang": 1.815, "bond_order": 0.49, "charge": -0.81, "hydrogen_bonds_accepted": 1, "angle_from_the_leaving_atom": 90}, {"atoms": "Si2–O3", "group": "OH", "length_ang": 1.692, "bond_order": 0.66, "charge": -0.85, "hydrogen_bonds_accepted": 1, "angle_from_the_leaving_atom": 118}, {"atoms": "Si2–O4", "group": "O(Si)", "length_ang": 1.767, "bond_order": 0.54, "charge": -1.01, "hydrogen_bonds_accepted": 1, "angle_from_the_leaving_atom": 96}, {"atoms": "Si2–O17", "group": "OH", "length_ang": 1.696, "bond_order": 0.65, "charge": -0.86, "hydrogen_bonds_accepted": 1, "angle_from_the_leaving_atom": 120}], "other_changing_bonds": [{"atoms": "O1–H26", "length_ang": 1.28, "bond_order": 0.35}, {"atoms": "O10–H26", "length_ang": 1.143, "bond_order": 0.48}], "other_imaginary_modes_counted_as_real_per_cm": ["40i"]}, {"point": "intermediate 2", "what": "an adduct", "molecules": "Si₃H₇O₆⁻ + H₃PO₄ + H₃O⁺ + 2 H₂O", "free_energy_at_25_C_kJ_per_mol": {"ωB97M-V": 71.4, "PBE0-D3(BJ)": 61.9, "r²SCAN-D4": 55.8, "LC-ωPBE-D3(BJ)": 65.0, "ωB97M-V in C-PCM": 73.6}, "energy_without_thermal_terms_by_ωB97M-V_kJ_per_mol": 3.9, "centre": "Si2", "centre's_charge": 1.86, "centre's_neighbours": [{"atoms": "Si2–O8", "group": "O(Si), which leaves", "length_ang": 1.665, "bond_order": 0.68, "charge": -1.01, "hydrogen_bonds_accepted": 0}, {"atoms": "Si2–O1", "group": "OH", "length_ang": 1.785, "bond_order": 0.53, "charge": -0.85, "hydrogen_bonds_accepted": 1, "angle_from_the_leaving_atom": 91}, {"atoms": "Si2–O3", "group": "OH", "length_ang": 1.698, "bond_order": 0.65, "charge": -0.85, "hydrogen_bonds_accepted": 1, "angle_from_the_leaving_atom": 118}, {"atoms": "Si2–O4", "group": "O(Si)", "length_ang": 1.779, "bond_order": 0.53, "charge": -1.01, "hydrogen_bonds_accepted": 1, "angle_from_the_leaving_atom": 95}, {"atoms": "Si2–O17", "group": "OH", "length_ang": 1.701, "bond_order": 0.64, "charge": -0.85, "hydrogen_bonds_accepted": 1, "angle_from_the_leaving_atom": 120}], "imaginary_modes_counted_as_real_per_cm": ["40i"]}, {"point": "saddle 3", "what": "Between the two ends of its descents, Si2–O8 breaks and H26 moves from O10 to O8.", "unstable_mode_per_cm": "592i", "that_mode_mostly_changes": ["O10–H26", "O8–H26"], "free_energy_at_25_C_kJ_per_mol": {"ωB97M-V": 83.0, "PBE0-D3(BJ)": 73.7, "r²SCAN-D4": 64.2, "LC-ωPBE-D3(BJ)": 77.9, "ωB97M-V in C-PCM": 88.5}, "energy_without_thermal_terms_by_ωB97M-V_kJ_per_mol": 13.7, "centre": "Si2", "centre's_charge": 1.87, "centre's_neighbours": [{"atoms": "Si2–O8", "group": "OH(Si), which leaves", "length_ang": 1.963, "bond_order": 0.37, "charge": -0.91, "hydrogen_bonds_accepted": 0}, {"atoms": "Si2–O1", "group": "OH", "length_ang": 1.681, "bond_order": 0.68, "charge": -0.85, "hydrogen_bonds_accepted": 1, "angle_from_the_leaving_atom": 83}, {"atoms": "Si2–O3", "group": "OH", "length_ang": 1.737, "bond_order": 0.58, "charge": -0.87, "hydrogen_bonds_accepted": 1, "angle_from_the_leaving_atom": 171}, {"atoms": "Si2–O4", "group": "O(Si)", "length_ang": 1.645, "bond_order": 0.7, "charge": -1.01, "hydrogen_bonds_accepted": 0, "angle_from_the_leaving_atom": 92}, {"atoms": "Si2–O9", "group": "OH", "length_ang": 1.672, "bond_order": 0.7, "charge": -0.88, "hydrogen_bonds_accepted": 1, "angle_from_the_leaving_atom": 86}], "other_changing_bonds": [{"atoms": "O8–H26", "length_ang": 1.18, "bond_order": 0.43}, {"atoms": "O10–H26", "length_ang": 1.236, "bond_order": 0.39}]}, {"point": "the products' complex", "molecules": "Si₃H₈O₆ + H₃PO₄ + 3 H₂O", "free_energy_at_25_C_kJ_per_mol": {"ωB97M-V": 14.6, "PBE0-D3(BJ)": 6.7, "r²SCAN-D4": 3.8, "LC-ωPBE-D3(BJ)": 14.1, "ωB97M-V in C-PCM": 15.9}, "energy_without_thermal_terms_by_ωB97M-V_kJ_per_mol": -52.1, "centre": "Si2", "centre's_charge": 1.95, "centre's_neighbours": [{"atoms": "Si2–O8", "group": "OH(Si), which leaves", "length_ang": 4.873, "bond_order": 0, "charge": -0.88, "hydrogen_bonds_accepted": 1}, {"atoms": "Si2–O1", "group": "OH", "length_ang": 1.636, "bond_order": 0.74, "charge": -0.91, "hydrogen_bonds_accepted": 1}, {"atoms": "Si2–O3", "group": "OH", "length_ang": 1.628, "bond_order": 0.77, "charge": -0.94, "hydrogen_bonds_accepted": 0}, {"atoms": "Si2–O4", "group": "O(Si)", "length_ang": 1.63, "bond_order": 0.7, "charge": -1.02, "hydrogen_bonds_accepted": 0}, {"atoms": "Si2–O15", "group": "OH", "length_ang": 1.633, "bond_order": 0.76, "charge": -0.91, "hydrogen_bonds_accepted": 0}]}], "barrier": {"at_25_C_kJ_per_mol": {"ωB97M-V": 83.0, "PBE0-D3(BJ)": 73.7, "r²SCAN-D4": 67.7, "LC-ωPBE-D3(BJ)": 77.9, "ωB97M-V in C-PCM": 88.5}, "range_over_the_methods_kJ_per_mol": 20.8, "that_range_as_percent_of_ωB97M-V's_barrier": 25, "by_ωB97M-V_it_runs": "from the separate reactants to saddle 3", "its_parts_by_ωB97M-V_kJ_per_mol": {"energy_in_a_vacuum": -51.0, "the_continuum": 64.7, "zero_point_energy": 6.4, "thermal_enthalpy": -6.4, "minus_T_times_entropy": 69.4}, "the_same_rise_by_the_structures'_B3LYP-D4_kJ_per_mol": 74.3}, "rates": [{"celsius": 25, "barrier_by_ωB97M-V_kJ_per_mol": 83.0, "log10_of_the_rate_per_second_with_1_mol_per_L_of_etchant": {"ωB97M-V": -1.8, "PBE0-D3(BJ)": -0.1, "r²SCAN-D4": 0.9, "LC-ωPBE-D3(BJ)": -0.9, "ωB97M-V in C-PCM": -2.7}, "log10_of_the_dilute_rate_constant_from_the_separate_reactants_by_ωB97M-V_L_per_mol_s": -1.8}, {"celsius": 80, "barrier_by_ωB97M-V_kJ_per_mol": 96.0, "log10_of_the_rate_per_second_with_1_mol_per_L_of_etchant": {"ωB97M-V": -1.3, "PBE0-D3(BJ)": 0.1, "r²SCAN-D4": 1.2, "LC-ωPBE-D3(BJ)": -0.6, "ωB97M-V in C-PCM": -2.1}}, {"celsius": 160, "barrier_by_ωB97M-V_kJ_per_mol": 115.0, "log10_of_the_rate_per_second_with_1_mol_per_L_of_etchant": {"ωB97M-V": -0.9, "PBE0-D3(BJ)": 0.2, "r²SCAN-D4": 1.4, "LC-ωPBE-D3(BJ)": -0.3, "ωB97M-V in C-PCM": -1.6}}], "net_reaction": {"about": "That bond's reaction with the neutral reagent, between separate molecules in the continuum with no explicit water, each at 1 mol/L but for water, which is pure. Against eight measured equilibria, ωB97M-V's net reactions are 28 kJ/mol (109%) too favourable for the four in which HF replaces a borate's OH, and 6 (47%) off on average for the rest.", "smiles": "O + O[Si]1(O)O[SiH2]O[SiH2]O1 >> O[SiH2]O[SiH2]O[Si](O)(O)O", "free_energy_at_25_C_kJ_per_mol": {"ωB97M-V": 13.3, "PBE0-D3(BJ)": 10.5, "r²SCAN-D4": 8.9, "LC-ωPBE-D3(BJ)": 15.4, "CCSD(T)": 15.5, "ωB97M-V in C-PCM": 12.3}, "energy_without_thermal_terms_by_ωB97M-V_kJ_per_mol": -15.0}, "other_saddles_or_held_points": {"about": "These are the structures' own B3LYP-D4 energies, with no thermal terms, above the reactants' complex. None is on the paths above.", "list": [{"between": ["intermediate 1", "an adduct"], "is_a_saddle": true, "energy_kJ_per_mol": 71.0, "changing_bonds_ang": ["Si–O 1.91", "O–H 1.10", "O–H 1.33"]}, {"between": ["the products' complex", "an adduct"], "is_a_saddle": true, "energy_kJ_per_mol": 73.7, "changing_bonds_ang": ["Si–O 2.19", "O–H 1.06", "O–H 1.45"]}, {"between": ["the products' complex", "intermediate 1"], "is_a_saddle": true, "energy_kJ_per_mol": 73.8, "changing_bonds_ang": ["Si–O 2.14", "O–H 1.03", "O–H 1.05", "O–H 1.46", "O–H 1.52"]}]}, "starts_in_the_search": 9345, "series": ["Si(OH)₂ in a ring of O and SiH₂, in which what changes is the ring's size", "Si(OH)₂–O in the ring Si(OH)₂O(SiH₂O)₂ with each etchant"], "structures_ang": {"the separate cluster": ["O 1.630 1.634 1.408", "Si 0.317 0.715 1.139", "O -0.512 0.855 2.529", "O 0.708 -0.841 0.806", "Si 0.437 -1.855 -0.472", "O -0.431 -0.987 -1.577", "Si -1.015 0.557 -1.584", "O -0.547 1.238 -0.152", "H 2.289 1.741 0.706", "H -1.347 0.377 2.639", "H -0.353 -3.014 -0.019", "H 1.727 -2.257 -1.061", "H -0.416 1.307 -2.703", "H -2.487 0.531 -1.656"], "the reactants' complex": ["O 0.916 1.562 -1.872", "Si 2.208 1.236 -0.944", "O 3.525 1.951 -1.571", "O 2.544 -0.365 -0.867", "Si 2.564 -1.466 0.362", "O 1.834 -0.721 1.658", "Si 1.717 0.895 2.026", "O 1.910 1.703 0.602", "O -0.747 -1.980 1.941", "O -2.100 -0.640 -2.621", "P -1.897 -0.474 -1.086", "O -0.993 -1.691 -0.662", "O -1.299 0.842 -0.683", "O -3.331 -0.694 -0.502", "O -2.279 2.064 1.588", "O -0.046 0.048 -4.007", "O -3.172 -0.491 2.054", "H 0.031 1.363 -1.439", "H 3.474 2.868 -1.880", "H 1.784 -2.656 -0.003", "H 3.962 -1.790 0.703", "H 0.378 1.144 2.585", "H 2.796 1.279 2.955", "H 0.146 -1.627 2.120", "H -2.349 -1.005 2.201", "H -1.290 -0.389 -3.202", "H -0.894 -1.833 0.332", "H -0.738 -2.896 2.263", "H -1.862 1.711 0.767", "H -1.539 2.357 2.141", "H 0.524 -0.712 -4.205", "H 0.459 0.591 -3.360", "H -2.880 0.454 2.075", "H -3.354 -0.639 0.529"], "saddle 1": ["O -0.823 0.463 -1.075", "Si 0.740 0.006 -1.009", "O 1.107 -1.429 -0.263", "O 1.678 0.463 -2.268", "Si 2.766 1.654 -2.586", "O 2.794 2.634 -1.258", "Si 2.052 2.491 0.207", "O 1.337 1.000 0.240", "O -2.409 -2.442 -1.911", "O -1.054 0.173 3.311", "P 0.132 -0.848 3.168", "O 0.356 -1.563 4.437", "O 1.421 -0.067 2.702", "O -0.257 -1.797 1.958", "O -2.812 -1.689 0.702", "O -1.725 1.655 1.225", "O 0.018 -1.503 -2.605", "H -1.153 0.945 -0.279", "H 0.993 -2.220 -0.813", "H 2.318 2.429 -3.758", "H 4.100 1.061 -2.795", "H 3.050 2.552 1.290", "H 1.032 3.550 0.339", "H -3.130 -2.041 -2.419", "H -0.906 -1.824 -2.410", "H -1.297 0.720 2.501", "H 0.315 -1.733 1.134", "H -2.690 1.767 1.202", "H -2.575 -2.171 -0.973", "H -1.971 -1.730 1.200", "H -1.369 2.553 1.333", "H -3.407 -2.295 1.169", "H -0.016 -1.101 -3.486", "H 1.387 0.338 1.790"], "intermediate 1": ["O 1.034 -1.232 1.248", "Si -0.574 -0.836 0.924", "O 0.101 0.921 0.717", "O -1.099 -2.473 1.122", "Si -2.170 -3.316 2.003", "O -2.931 -2.252 3.024", "Si -2.703 -0.624 3.164", "O -1.551 -0.177 2.092", "O -1.456 2.809 -0.211", "O 2.441 -0.213 -2.632", "P 3.042 0.304 -1.300", "O 2.304 1.466 -0.714", "O 4.536 0.601 -1.719", "O 3.157 -0.873 -0.265", "O 0.017 0.333 -2.911", "O 0.476 2.949 -2.138", "O -1.092 -0.733 -0.666", "H 1.125 -2.167 1.489", "H -0.567 1.615 0.421", "H -3.192 -3.945 1.137", "H -1.488 -4.343 2.821", "H -3.967 0.074 2.850", "H -2.250 -0.313 4.535", "H -2.275 2.466 -0.602", "H -0.862 2.998 -0.977", "H 1.410 -0.004 -2.771", "H 0.926 1.087 0.184", "H 5.130 0.850 -0.988", "H -0.415 -0.018 -2.092", "H 0.029 1.311 -2.792", "H 1.251 2.565 -1.665", "H 0.811 3.693 -2.661", "H 2.350 -0.986 0.333", "H -1.546 -1.537 -0.961"], "saddle 2": ["O -0.161 1.818 0.210", "Si 0.898 0.608 -0.632", "O 0.916 -0.285 0.805", "O 1.788 -0.683 -1.447", "Si 2.940 -0.732 -2.599", "O 3.829 0.661 -2.488", "Si 3.523 1.987 -1.553", "O 2.061 1.772 -0.853", "O -1.648 -1.831 -1.536", "O -2.349 1.065 0.925", "P -2.507 -0.330 1.566", "O -3.599 -0.255 2.687", "O -1.164 -0.665 2.331", "O -2.907 -1.411 0.604", "O 0.519 -3.147 -1.144", "O -3.320 1.600 4.495", "O -0.353 0.427 -1.762", "H 0.279 2.326 0.908", "H 1.451 -1.092 0.755", "H 2.352 -0.797 -3.956", "H 3.827 -1.891 -2.364", "H 4.566 2.106 -0.513", "H 3.488 3.187 -2.412", "H -2.174 -1.684 -0.648", "H -1.186 -0.947 -1.720", "H -1.312 1.434 0.616", "H -3.470 0.473 3.381", "H -3.290 2.484 4.094", "H -0.870 -2.470 -1.344", "H 1.075 -2.333 -1.196", "H -2.474 1.514 4.964", "H 0.640 -3.487 -0.244", "H -1.041 1.108 -1.708", "H -0.328 -0.532 1.779"], "intermediate 2": ["O -0.163 1.840 0.140", "Si 0.888 0.631 -0.648", "O 0.929 -0.230 0.815", "O 1.781 -0.696 -1.425", "Si 2.896 -0.775 -2.611", "O 3.816 0.601 -2.535", "Si 3.538 1.942 -1.612", "O 2.068 1.774 -0.920", "O -1.614 -1.863 -1.514", "O -2.410 1.105 0.928", "P -2.508 -0.308 1.580", "O -3.586 -0.235 2.708", "O -1.145 -0.584 2.317", "O -2.894 -1.389 0.619", "O 0.548 -3.152 -1.034", "O -3.302 1.604 4.516", "O -0.357 0.394 -1.782", "H 0.280 2.378 0.812", "H 1.476 -1.029 0.784", "H 2.270 -0.836 -3.951", "H 3.766 -1.950 -2.395", "H 4.580 2.043 -0.570", "H 3.541 3.136 -2.482", "H -2.146 -1.697 -0.641", "H -1.153 -0.977 -1.713", "H -1.452 1.438 0.613", "H -3.456 0.492 3.407", "H -2.447 1.525 4.970", "H -0.836 -2.493 -1.290", "H 1.095 -2.333 -1.105", "H -3.289 2.490 4.117", "H 0.648 -3.453 -0.117", "H -1.054 1.068 -1.735", "H -0.308 -0.457 1.752"], "saddle 3": ["O -0.919 0.424 0.759", "Si 0.309 1.376 0.117", "O -0.860 2.304 -0.773", "O 0.888 2.609 1.037", "Si 1.917 3.028 2.234", "O 2.457 1.629 2.924", "Si 2.171 0.060 2.523", "O 1.474 0.080 1.019", "O 1.180 1.003 -1.261", "O 1.236 -2.041 -0.111", "P -0.142 -2.705 -0.108", "O -0.948 -2.162 1.146", "O 0.019 -4.257 0.191", "O -0.925 -2.576 -1.378", "O -2.208 0.872 -2.449", "O -3.255 -1.120 -1.218", "O -0.211 -0.550 -3.117", "H -1.811 0.708 0.503", "H -1.426 0.316 -2.850", "H 1.198 3.821 3.249", "H 3.065 3.771 1.679", "H 1.254 -0.536 3.516", "H 3.444 -0.684 2.452", "H -2.719 0.167 -1.902", "H 2.018 0.543 -1.105", "H 1.381 -0.964 0.478", "H -0.990 -1.158 1.127", "H 0.570 -4.472 0.964", "H -0.508 3.083 -1.227", "H -1.744 1.503 -1.784", "H -3.464 -0.986 -0.280", "H -2.456 -1.706 -1.225", "H 0.421 -0.036 -2.563", "H -0.416 -1.343 -2.564"], "the products' complex": ["O -1.852 1.288 -0.147", "Si -2.429 -0.180 -0.578", "O -2.716 -1.141 0.704", "O -1.395 -0.897 -1.614", "Si -0.327 -2.063 -2.016", "O 0.203 -2.828 -0.675", "Si 1.185 -3.379 0.504", "O 1.320 -2.274 1.726", "O -0.008 2.367 -1.899", "O 1.574 0.668 -0.648", "P 1.636 1.076 0.871", "O 2.478 2.386 1.005", "O 2.559 0.012 1.541", "O 0.269 1.184 1.478", "O -3.829 0.150 -1.350", "O -0.813 -1.008 2.628", "O 1.516 4.230 -0.521", "H -1.092 1.297 0.497", "H -2.062 -1.160 1.448", "H 0.807 -1.440 -2.726", "H -1.015 -3.055 -2.868", "H 0.596 -4.631 1.022", "H 2.555 -3.569 -0.009", "H 0.952 4.866 -0.054", "H -0.188 2.314 -2.851", "H 0.991 1.259 -1.220", "H -0.840 2.109 -1.439", "H 2.144 -0.907 1.626", "H 0.488 -1.930 2.162", "H -4.243 -0.533 -1.897", "H -0.430 -0.130 2.373", "H -1.057 -0.948 3.564", "H 2.118 3.169 0.448", "H 0.905 3.700 -1.085"]}, "run_times": ["search by a learned potential (OrbMol-v2) plus a model of solvation (34 atoms): 759 s on 32 vCPUs (Intel Xeon).", "convergence of saddles, with the descents to their ends, by B3LYP-D4 in C-PCM water, in PySCF, 6 runs (34 atoms): 571 to 2,057 s each on 16 vCPUs (AMD EPYC, Intel Xeon).", "relaxation of the lowest candidates by B3LYP-D4 in C-PCM water, in PySCF, 6 runs (34 atoms): 432 to 896 s each on 16 vCPUs (AMD EPYC, Intel Xeon).", "vibrations by B3LYP-D4 in C-PCM water, in PySCF, 18 runs (34 atoms): 645 to 1,329 s each on 32 vCPUs (AMD EPYC, Intel Xeon).", "def2-TZVPD single points in PySCF, in four functionals in SMD water, and in ωB97M-V also in C-PCM and a vacuum, 13 runs (34 atoms): 1,187 to 2,027 s each on 8 vCPUs (AMD EPYC, Intel Xeon).", "search by a learned potential (OrbMol-v2) plus a model of solvation, 4 runs (14 to 20 atoms): 96 to 636 s each on 16 vCPUs (AMD EPYC, Intel Xeon).", "relaxation of the lowest candidates by B3LYP-D4 in C-PCM water, in PySCF, 4 runs (14 to 20 atoms): 115 to 263 s each on 8 vCPUs (AMD EPYC, Intel Xeon).", "vibrations by B3LYP-D4 in C-PCM water, in PySCF, 4 runs (14 to 20 atoms): 163 to 352 s each on 16 vCPUs (AMD EPYC, Intel Xeon).", "def2-TZVPD single points in PySCF, in four functionals in SMD water, and in ωB97M-V also in C-PCM and a vacuum, 5 runs (3 to 20 atoms): 18 to 464 s each on 4 vCPUs (AMD EPYC, Intel Xeon).", "search by a learned potential (OrbMol-v2) plus a model of solvation (3 atoms): 10 s on 4 vCPUs (AMD EPYC).", "relaxation of the lowest candidates by B3LYP-D4 in C-PCM water, in PySCF (3 atoms): 17 s on 4 vCPUs (AMD EPYC).", "vibrations by B3LYP-D4 in C-PCM water, in PySCF (3 atoms): 7 s on 4 vCPUs (AMD EPYC)."]}